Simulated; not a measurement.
{"property": "capture of carriers at a defect's level", "host": "zinc-blende ZnS", "formula": "ZnS", "space_group": "F-43m", "defect": "Cu on a site of Zn", "symbol": "Cu_Zn", "level": "(0/-1)", "series": ["Capture at the levels of Cu_Zn in zinc-blende ZnS", "Capture at the (0/-1) level of Cu_Zn in zinc-blende ZnS, alone and with a neighbouring defect", "Capture at the (0/-1) level of defects on a site of Zn in zinc-blende ZnS", "Capture at the (0/-1) level of Cu on a cation's site, in several hosts"], "method": "Every value is calculated by DFT, and not measured, in our plane-wave PAW DFT code. Each is under its method's name: the screened hybrid HSE06; DD-r²SCAN, which is r²SCAN with a share of 1/ε∞ = 0.184 of unscreened exact exchange; the middle-range hybrid HISS; or plain r²SCAN, whose gap is too narrow. The cell has 216 sites, on r²SCAN's lattice, with one mean-value k-point and smooth cutoffs centred on 360 eV (HSE06 and HISS) and 450 eV (DD-r²SCAN and r²SCAN). Each charge's start came from a search of many sites, shapes and spins in r²SCAN and HSE06. HSE06 relaxed those starts. To find two states that a downhill path joins, one charge's structure is then given the other charge and relaxed. Each method relaxed both states at those spins, and followed each along the line through the minima, with closed shells kept unpolarised. Lower electronic states were searched for at both minima's structures, and not at the other points. The points take a looser SCF tolerance than the default, which moved a test's energy by under 0.2 meV. Where the carrier leaves its orbital on the defect, the difference of the two curves is extended as a straight line. Levels have Kumagai and Oba's correction (Phys. Rev. B 89, 195205), and count from that method's own band edges. The ions beyond the cell are added, as a second vibration that a point charge displaces, to the relaxation energies, Huang–Rhys factors, light, barriers and cross-sections. Cross-sections follow Alkauskas, Yan and Van de Walle (Phys. Rev. B 90, 075202), on each method's anharmonic curves. All take HSE06's electron–phonon coupling with the bands within 26 meV of the edge, uncorrected for the cell's charge, and a point charge's Sommerfeld factor at HSE06's harmonic mean mass. That analysis is by our own code. There is no spin–orbit coupling, dispersion term, vibrational entropy or narrowing of the gap by vibrations.", "lab_check": {"result": "This kind missed most of the marks that were set before it was compared with measurements. Only its levels passed. The figures are HSE06's, mostly for Si, Ge and GaN, and no gate oxide or silicon nitride was checked.", "levels": "Passed in HSE06 and DD-r²SCAN, and missed in the other two. 55 of 57 were found, and missed by 0.13 eV on average (10% of the gap), and by up to 0.67. DD-r²SCAN's missed by 0.13, HISS's by 0.18 and r²SCAN's by 0.28. Differences within a host missed by 0.14 eV, which is 90% of their mean size, though those over 0.2 eV had the right sign in 93% of pairs. The only three in oxides (Ga₂O₃ and ZnO) were all about 0.4 eV too shallow (34 to 71% of their depth). HSE06's gaps of GaN and AlN are 8% too narrow, and the other hybrids' 5 to 16% too wide. Oxides' gaps may be further off.", "relaxation_energies": "Missed. 20 were too large by 0.17 eV on average (53% of the measured mean), as an offset and not a factor, and the other hybrids' were larger still. In GaN about 0.07 eV of that comes from how the measured ones are defined. Changes within a host were good to 28%, and those over 0.1 eV had the right sign in 96% of pairs. Ten phonon energies were 37% too low, largely as they leave out the ions beyond the cell.", "light": "Missed. All 16 energies were too low, by 0.45 eV on average (17%; DD-r²SCAN's missed by 12% and HISS's by 11%) and by up to 1.3 in ZnO, though changes over 0.2 eV within a host all had the right sign. Ten widths in GaN were within 11% on average, but their order was unreliable.", "cross_sections": "Missed badly. 30 of 44 got a value. The 16 that release under three times their relaxation energy were off by a median factor of 10, and by up to 10⁵. The other 14 were off by a median factor of about 6,000, and by up to 10¹⁰ or more, nearly all too low, as were all 7 at attractive centres.", "barriers": "Missed. The cross-sections' own had a value for only 11, which missed by 0.02 eV on average, or as much as their size. Of the 16 classical barriers on the curves, 8 were under 0.1 eV, and the rest were 0.12 to 2.3 eV. So a high barrier or a small cross-section here doesn't show that the real capture is slow."}, "known_error": "A random sample, of 69 levels of 25 defects, was repeated in HSE06 in a cell about twice as large, at one k-point. In gaps over 2 eV the levels moved by 0.3% of the gap on average, the relaxation energies by 1.5% of their mean and the barriers by 5% of theirs. In narrower gaps those were 1.3%, 7% and 27%, the last mostly in a few cases. Cross-sections typically moved under twofold, but at worst by over 10⁵ (in Ge). By the later, fuller set of those repeats, about one in nine distances between the minima, and one in seven Huang–Rhys factors, moved by 10% or more. Searching 26 crossings in all coordinates changed their barriers by about 20% of their mean, and lowered 5 by over 0.1 eV. In a small cell, VASP's HSE06 repeated 172 sums of the two relaxation energies to 0.3% of their mean in the wider gaps, and to 0.5% in the narrower. In one more it ended in another electronic state, and was 55% higher. A barrier that rests on an extended curve is rough. Searching 47 defects again, with three times the random moves, found a state that was over 0.1 eV lower at 5 of their 154 stable charges (3%), all in oxides.", "definitions": "Q is the mass-weighted distance along the straight line from the higher charge's minimum (x = 0) to the lower's (x = 1). A charge's relaxation energy is its energy at the other's structure above its own minimum. Its phonon energy is from the cell's curvature along Q about that minimum, and its Huang–Rhys factor counts the phonons in its relaxation. A barrier on the curves is the least classical energy at which the two states meet, with the carrier at its band's edge. Tunnelling or a crossing off the line can make a real activation energy far lower, and a repulsive centre's field adds to it. Marcus's is (released − λ)²/4λ, for the mean relaxation energy λ, where the two are within twofold. A capture is inverted if it releases more than the final charge's relaxation energy. Light's energies are vertical ones, between the level and that band's edge. They're given where they lie in the gap and both charges keep the carrier on the defect, and don't show that it glows. A width is at half height, for a Gaussian. It takes one vibration along the line for all those in the cell, and so is narrower than they would give wherever soft and stiff ones both take part. A cross-section is for direct capture by many phonons alone, into one final structure, and is the coefficient over √(3kT/m), with the density-of-states mass. It leaves out capture through excited or hydrogen-like states, other vibrations, Auger capture and light, so a real one can be far larger. The carrier is taken to be in its band, though many oxides trap holes by themselves. A host's atom between the sites, with an empty site beside it, has sometimes just swung aside by about 1 Å, with its bonds whole. A small v is a vacancy.", "notes_with_values_in_HSE06_unless_they_name_another_method": ["Some of these results are doubtful; see the notes after them."], "band_gap_eV": {"HSE06": 3.38, "DD-r²SCAN": 3.94, "HISS": 3.92, "r²SCAN": 2.71}, "level_above_valence_band_eV": {"HSE06": 1.05, "DD-r²SCAN": 1.34, "HISS": 1.22, "r²SCAN": 0.72}, "distance_between_the_minima_u½Å": {"HSE06": 2.18, "DD-r²SCAN": 2.11, "HISS": 1.69, "r²SCAN": 1.77}, "longest_move_of_an_atom_Å": {"HSE06": 0.1, "DD-r²SCAN": 0.09, "HISS": 0.08, "r²SCAN": 0.08}, "part_of_each_relaxation_energy_from_ions_beyond_the_cell_eV": 0.08, "states": [{"charge": 0, "net_spin_μB": 1, "structure_in_HSE06": "One Cu lies on a 4-fold site of Zn, with 4 S at 2.29 to 2.31 Å.", "relaxation_energy_eV": {"HSE06": 0.26, "DD-r²SCAN": 0.26, "HISS": 0.28, "r²SCAN": 0.19}, "phonon_energy_meV": {"HSE06": 17, "DD-r²SCAN": 18, "HISS": 24, "r²SCAN": 17}, "Huang_Rhys_factor": {"HSE06": 12.0, "DD-r²SCAN": 11.0, "HISS": 10.0, "r²SCAN": 8.2}}, {"charge": -1, "net_spin_μB": 0, "structure_in_HSE06": "One Cu lies on a 4-fold site of Zn, with 4 S at 2.31 Å.", "relaxation_energy_eV": {"HSE06": 0.27, "DD-r²SCAN": 0.27, "HISS": 0.29, "r²SCAN": 0.21}, "phonon_energy_meV": {"HSE06": 18, "DD-r²SCAN": 19, "HISS": 25, "r²SCAN": 18}, "Huang_Rhys_factor": {"HSE06": 12.0, "DD-r²SCAN": 12.0, "HISS": 10.0, "r²SCAN": 8.7}}], "electron_capture": {"reaction": "Cu_Zn(0) + e⁻ → Cu_Zn(-1)", "centre": "neutral", "energy_released_eV": {"HSE06": 2.33, "DD-r²SCAN": 2.6, "HISS": 2.7, "r²SCAN": 1.99}, "barrier_on_the_curves_eV": {"HSE06": "over 2.5", "DD-r²SCAN": "over 2.5", "HISS": "over 2.5", "r²SCAN": "over 2.5"}, "Marcus's_barrier_eV": {"HSE06": "over 2.5", "DD-r²SCAN": "over 2.5", "HISS": "over 2.5", "r²SCAN": "over 2.5"}, "emitted_light_eV": {"HSE06": 2.06, "DD-r²SCAN": 2.32, "HISS": 2.42, "r²SCAN": 1.79}, "its_width_at_0_K_eV": {"HSE06": 0.2, "DD-r²SCAN": 0.2, "HISS": 0.22, "r²SCAN": 0.18}, "absorbed_light_that_frees_the_carrier_eV": {"HSE06": 2.59, "DD-r²SCAN": 2.85, "HISS": 2.98, "r²SCAN": 2.18}, "doubts_on_the_cross_section": "In HSE06 the capture releases over three times its relaxation energy, where one vibration gives far too little, and other routes usually take over. The coupling along the line is very weak, as it is where symmetry forbids it, so other vibrations, or a band just past the edge, may carry the capture. The coupling is that of one of several orbitals of nearly the same energy, so the carrier's own may differ.", "direct_multiphonon_cross_section_at_300_K_cm²": {"HSE06": "under 1e-24", "DD-r²SCAN": "under 1e-24", "HISS": "under 1e-24", "r²SCAN": "under 1e-24"}, "in_HSE06": {"coupling_eV_per_u½Å": 0.0002, "coupling_taken_at": "Cu_Zn(-1)", "Sommerfeld_factor_at_300_K": 1.0}}, "hole_capture": {"reaction": "Cu_Zn(-1) + h⁺ → Cu_Zn(0)", "centre": "attractive", "energy_released_eV": {"HSE06": 1.05, "DD-r²SCAN": 1.34, "HISS": 1.22, "r²SCAN": 0.72}, "barrier_rests_on_an_extended_curve_in": "HSE06, DD-r²SCAN, HISS and r²SCAN", "Marcus's_barrier_eV": {"HSE06": 0.58, "DD-r²SCAN": 1.08, "HISS": 0.78, "r²SCAN": 0.34}, "emitted_light_eV": {"HSE06": 0.79, "DD-r²SCAN": 1.08, "HISS": 0.94, "r²SCAN": 0.53}, "its_width_at_0_K_eV": {"HSE06": 0.19, "HISS": 0.21, "r²SCAN": 0.17}, "absorbed_light_that_frees_the_carrier_eV": {"HSE06": 1.32, "DD-r²SCAN": 1.61, "HISS": 1.51, "r²SCAN": 0.92}, "doubts_on_the_cross_section": "In HSE06 the capture releases over three times its relaxation energy, where one vibration gives far too little, and other routes usually take over. An attractive centre often captures much faster through its hydrogen-like states.", "direct_multiphonon_cross_section_at_300_K_cm²": {"HSE06": 7.5e-21, "DD-r²SCAN": "under 1e-24", "HISS": 1.8e-22, "r²SCAN": 5e-18}, "in_HSE06": {"coupling_eV_per_u½Å": 0.012, "coupling_taken_at": "Cu_Zn(0)", "Sommerfeld_factor_at_300_K": 12.0, "coefficient_at_300_K_cm³_per_s": 8.5e-14, "cross_section_cm²": {"150 K": 1.2e-22, "450 K": 1.9e-19}, "its_activation_energy_near_300_K_eV": 0.2}}, "agreement_between_methods": {"the_level_lies": {"in the gap's lower half": "HSE06, DD-r²SCAN, HISS and r²SCAN"}, "the_lower_barrier_on_the_curves_is": {"the hole's": "HSE06, DD-r²SCAN, HISS and r²SCAN"}, "the_electron's_capture_is": {"inverted": "HSE06, DD-r²SCAN, HISS and r²SCAN"}, "the_hole's_capture_is": {"inverted": "HSE06, DD-r²SCAN, HISS and r²SCAN"}, "range_of_λ_among_the_hybrids_as_percent_of_its_mean": 6}, "atoms_in_HSE06": {"orbital_that_takes_the_carrier": "By Löwdin's projections at x = 0.5 and one k-point, which can make like atoms differ, it has 54% on Cu1 (mostly d), 11% on S1 (mostly p), 8% on S2 (mostly p), 8% on S3 (mostly p) and 6% on S4 (mostly p), and 2% on the half of the atoms that is furthest from the defect.", "bonds_and_near_distances_that_change_most_Å_from_0_to_-1": ["Zn3–S1 2.347 → 2.293", "Zn4–S1 2.346 → 2.293", "Zn1–S2 2.345 → 2.293", "Zn2–S3 2.344 → 2.293", "Zn5–S2 2.340 → 2.293", "Zn6–S3 2.339 → 2.293"], "columns": "atom | place at x = 0, in Å from the defect's middle | move to x = 1, in Å | moments at x = 0 and 1, in μB | Bader charges likewise", "nearest_atoms": ["Cu1 | 0.00 0.00 0.00 | 0.00 0.00 0.00 | 0.57 0.00 | 0.78 0.48", "S1 | 1.35 1.35 1.26 | -0.02 -0.02 0.07 | 0.09 0.00 | -0.92 -0.96", "S2 | 1.36 -1.35 -1.27 | -0.03 0.02 -0.07 | 0.07 0.00 | -0.93 -0.96", "S3 | -1.35 1.36 -1.27 | 0.02 -0.03 -0.06 | 0.07 0.00 | -0.94 -0.96", "S4 | -1.36 -1.36 1.28 | 0.02 0.02 0.06 | 0.06 0.00 | -0.95 -0.96", "Zn1 | 0.01 -2.68 -2.65 | 0.02 0.01 -0.02 | 0.01 0.00 | 0.98 0.97", "Zn2 | -2.68 0.01 -2.65 | 0.01 0.02 -0.02 | 0.01 0.00 | 0.98 0.97", "Zn3 | 0.00 2.68 2.65 | 0.02 -0.01 0.02 | 0.01 0.00 | 0.98 0.97", "Zn4 | 2.68 0.00 2.65 | -0.01 0.02 0.02 | 0.01 0.00 | 0.98 0.97", "Zn5 | 2.69 -0.01 -2.65 | -0.02 -0.02 -0.01 | 0.01 0.00 | 0.98 0.97", "Zn6 | -0.01 2.69 -2.65 | -0.02 -0.02 -0.01 | 0.01 0.00 | 0.98 0.97", "Zn7 | 2.72 2.72 -0.02 | -0.06 -0.06 0.05 | 0.00 0.00 | 0.98 0.97", "Zn8 | 2.72 -2.73 0.02 | -0.06 0.06 -0.04 | 0.00 0.00 | 0.98 0.97", "Zn9 | -2.73 2.72 0.02 | 0.06 -0.06 -0.04 | 0.00 0.00 | 0.98 0.97"]}, "curves_in_HSE06": {"columns": "x | Q in u½Å | the cell's energy in eV above its own minimum, of Cu_Zn(0) | of Cu_Zn(-1). Brackets mark a point that the curve leaves out, as one charge's electrons are changing their state there or before it, and a dash one that wasn't obtained.", "points": ["-4.07 | -8.87 | 2.585 | 4.236", "-2.94 | -6.40 | 1.388 | 2.645", "-1.89 | -4.11 | 0.590 | 1.470", "-0.90 | -1.95 | 0.136 | 0.651", "0.00 | 0.00 | 0.000 | 0.186", "0.25 | 0.54 | 0.011 | 0.105", "0.50 | 1.09 | 0.044 | 0.047", "0.75 | 1.63 | 0.099 | 0.012", "1.00 | 2.18 | 0.176 | 0.000", "1.86 | 4.04 | (0.513) | 0.144", "2.74 | 5.97 | – | 0.609", "3.62 | 7.88 | – | 1.409", "4.53 | 9.86 | – | 2.609"]}, "host_crystal": {"primitive_cell_Å": ["2.6951 -2.6951 0.0000", "-2.6951 0.0000 -2.6951", "2.6951 2.6951 0.0000"], "supercell_matrix": [[-3, 0, 3], [-3, 0, -3], [-3, -6, -3]], "nearest_image_Å": 16.2, "means_over_directions_in_r²SCAN": {"optical_permittivity": 5.43, "static_permittivity": 8.53, "mean_longitudinal_optical_phonon_meV": 42}, "masses_of_one_band_and_valley_in_HSE06": {"electron": {"density_of_states": 0.2, "harmonic_mean": 0.2}, "hole": {"density_of_states": 1.0, "harmonic_mean": 0.39}}}, "notes_on_the_results": {"notes_with_values_in_HSE06_unless_they_name_another_method": ["In DD-r²SCAN the carrier changes its orbital on the defect between the minima. The curves keep to one orbital, so barriers beyond that change are less sure."]}, "run_times": ["HSE06 relaxation and search for lower electronic states in our DFT code, 3 runs (216 atoms): 32 to 92 s each on one H100.", "HSE06 in our DFT code: both charges' relaxations, the points of both curves, and the searches for lower electronic states (216 atoms): 557 s on one H100.", "HSE06 relaxation of the perfect supercell, and band edges in the primitive cell, in our DFT code (216 atoms): 13 s on one H100.", "HSE06 electron–phonon couplings with the band edges in our DFT code (216 atoms): 255 s on one H100.", "DD-r²SCAN in our DFT code: both charges' relaxations, the points of both curves, and the searches for lower electronic states (216 atoms): 697 s on one H100.", "DD-r²SCAN relaxation of the perfect supercell, and band edges in the primitive cell, in our DFT code (216 atoms): 22 s on one H100.", "HISS in our DFT code: both charges' relaxations, the points of both curves, and the searches for lower electronic states (216 atoms): 528 s on one H100.", "HISS relaxation of the perfect supercell, and band edges in the primitive cell, in our DFT code (216 atoms): 23 s on one H100.", "r²SCAN in our DFT code: both charges' relaxations, the points of both curves, and the searches for lower electronic states (216 atoms): 2,885 s on 32 vCPUs (AMD EPYC 9755).", "r²SCAN relaxation of the perfect supercell, and band edges in the primitive cell, in our DFT code (216 atoms): 45 s on 32 vCPUs (AMD EPYC 9755)."]}